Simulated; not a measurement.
{"formula": "TbCr4Al8", "space_group": "I4/mmm", "property": "surface energy and work function", "of": {"face": "(1 0 1)", "terminations": ["half a plane of Al, with Al at 0.33 Å and Cr2Al2 at 1.01 Å beneath it as cut", "half a plane of Al, with TbCr2Al2 at 1.23 Å beneath it as cut"]}, "method": {"name": "r²SCAN on a slab", "program": "our DFT code", "known_error": "In our r²SCAN tests on four faces of Fe and Ni, work functions were 0.25 to 1.0 eV too low, and Fe's mean surface energy matched measurement; other magnets' are untested."}, "notes": ["The slab was started in the crystal's magnetic order, and no other was tried at the face.", "The surface stress is rough: in our test on one face of a metal, it went from 0.8 to 1.9 N/m with the mesh and the thickness.", "The moments are sizes, for each element's outermost atoms, however deep those lie. Each is within a sphere whose radius is about 0.4 of its atom's shortest bond, so a change in that bond at the face changes the value by that alone.", "The cut leaves half of one plane on each side, and a face that ends in a whole plane can have very different values.", "The cut breaks 21.3 Al–Al (2.82 to 3.23 Å), 17.1 Cr–Al (2.61 to 2.75 Å), 10.7 Tb–Al (3.15 to 3.30 Å), 4.3 Cr–Cr (2.59 Å) and 4.3 Tb–Cr (3.44 Å) bonds per nm², for the two new faces together.", "The slab's two sides differ, so its energy and stress are their means, and any pair of numbers is in the order of the terminations.", "The slab is bare and stoichiometric. A learned potential (PET-OMat) chose its cut and starting positions, from which r²SCAN relaxed it, with its middle held. A reconstruction may have been missed, and no other thickness was tried.", "The remaining notes are on the crystal's structure and ground state.", "Tb is calculated as trivalent, with its 4f electrons held in the core, so their moment and levels are left out. Its PAW file is pslibrary's, regenerated with an added f projector that was set by agreement with VASP.", "r²SCAN can give a metal moments that are too large, or that the real one lacks, and can choose the wrong order."], "values": {"mean_surface_energy_J_per_m2": 1.63, "work_function_eV": [4.37, 3.99], "mean_tensile_surface_stress_averaged_over_directions_N_per_m": 0.2, "outer_atoms_move_out_from_slab_middle_A": [{"Al": -0.16}, {"Al": -0.1}], "moment_within_spheres_of_topmost_atoms_μB": [{"Cr": 3.21}, {"Cr": 3.49}], "their_moment_within_spheres_in_the_crystal_μB": [{"Cr": 2.9}, {"Cr": 2.9}]}, "structure": {"cell": {"a": 9.017, "c": 5.19}, "sites": [["Tb", "2a", 0, 0, 0], ["Cr", "8f", 0.25, 0.25, 0.25], ["Al", "8i", 0.3488, 0, 0], ["Al", "8j", 0.2745, 0.5, 0]], "relaxed_in": "r²SCAN", "starting_structure": "a calculated one from the Materials Project", "slab": {"atoms": 78, "thickness_A": 13.5, "surface_cell": {"a": 9.02, "b": 10.4, "gamma": 90.0}}}, "ground_state": {"method": "r²SCAN", "program": "our DFT code", "energy_above_hull_meV_per_atom": 0, "magnetic_order_without_4f_moments": "antiferromagnetic"}, "notes_on_the_results": {"notes": ["Another cut of this face gives 1.64 J/m², as the mean of its two sides."]}, "run_times": {"this_property": ["The learned potential PET-OMat, first guess at the structure, which DFT may not use (26 atoms): 9 s on 4 vCPUs (AMD EPYC).", "The learned potential PET-OMat, screening and relaxations of candidate slabs, 4 runs: from 37 s (at most 96 atoms, 1 face) to 3.0 min (at most 200 atoms, 6 faces) on 16 vCPUs, summing to 7.1 min.", "Our DFT code, r²SCAN relaxation in a fixed cell, 5 runs (spin-polarised, cell with vacuum): from 78 s (52 atoms, 21 k-points, 7 steps) to 7.6 min (78 atoms, 16 k-points, 6 steps) on 16 vCPUs, summing to 18 min.", "Our DFT code, r²SCAN single point, 8 runs (spin-polarised): from 1.8 min (26 atoms, 540 k-points) to 7.6 min (78 atoms, 36 k-points, cell with vacuum) on 16 vCPUs, summing to 26 min.", "Together these used 14 vCPU-hours.", "These runs were for 5 cuts of its faces together."]}}